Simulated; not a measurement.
{"formula": "NbPd9Al2", "space_group": "P4/mmm", "property": "Bader charges", "method": {"name": "r²SCAN, with Bader's analysis of the density", "program": "our DFT code", "known_error": "In our tests on over 100 crystals, our DFT code's and VASP's mean charges of an element differed by 0.01 e in the median, and by about 0.3 e at most, in perchlorates, where our DFT code's match a calculation with all the electrons."}, "notes": ["Sites are numbered by element in the order of the structure's list, and are given only where an element's atoms differ by 0.05 e or more.", "A Bader charge is not an oxidation state: in a salt it's usually smaller, and in an alloy it also counts how the atoms share the space.", "Our own script averages the atoms' charges, and gives any maximum of the density on a bond between two like atoms of a non-metal or metalloid to those atoms.", "Electrons between the atoms, as in an electride, count as an atom's unless the density has a maximum there."], "structure": {"cell": {"a": 3.901, "c": 11.648}, "sites": [["Nb", "1a", 0, 0, 0], ["Pd", "1c", 0.5, 0.5, 0], ["Pd", "2e", 0, 0.5, 0.5], ["Pd", "2h", 0.5, 0.5, 0.3335], ["Pd", "4i", 0, 0.5, 0.1668], ["Al", "2g", 0, 0, 0.3417]], "relaxed_in": "r²SCAN", "starting_structure": "a calculated one, made by putting other elements into a structure from the Materials Project or the Crystallography Open Database and relaxing it with the learned potential PET-OMat"}, "values": {"mean_charges_e": {"Nb": 1.54, "Pd": -0.54, "Al": 1.66}, "charges_of_unlike_sites_e": {"Pd1": -0.47, "Pd2": -0.68, "Pd3": -0.58, "Pd4": -0.47}, "mean_basin_volumes_Å3": {"Nb": 12.5, "Pd": 16.6, "Al": 7.8}}, "ground_state": {"method": "r²SCAN", "program": "our DFT code", "energy_above_hull_meV_per_atom": 6, "magnetic_order": "none"}, "run_times": {"this_property": ["Our DFT code, r²SCAN single point with Bader charges (12 atoms, 486 k-points): 29 s on 4 vCPUs (AMD EPYC)."]}}